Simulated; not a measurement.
{"formula": "CrRh2Cu", "space_group": "P4/mmm", "property": "plasma frequency and Fermi velocity", "method": {"name": "r²SCAN", "program": "The DFT code and BoltzTraP2 26.3.1", "known_error": "In our tests on 28 metals, its plasma frequencies missed the measured ones by 13% in the median and were mostly too high, most of all in the magnets Fe and FeSn, at 1.7 and 2.6 times the measured."}, "notes": ["BoltzTraP2 interpolated the bands from 273 irreducible k-points. The sums over the Fermi surface are at 300 K, without spin–orbit coupling. The plasma frequency is Drude's, unscreened. All electrons are taken to have one mean free path λ, which isn't calculated. Correlations that make electrons heavier are left out.", "These are the figures of the magnetic order that is given, and can change much with that order.", "The remaining notes are on the crystal's structure and ground state.", "r²SCAN puts the magnetic metals Cr, Fe and Co too low in energy beside many of their compounds, so one that has been made can seem unstable, most of all where that element is among its competing phases.", "r²SCAN can give a metal moments that are too large, or that the real one lacks, and can choose the wrong order."], "values": {"plasma_frequency_eV": 4.14, "rms_fermi_velocity_1e5_m_per_s": 3.23, "resistivity_times_mean_free_path_1e-16_ohm_m2": 10.4, "lowest_plasma_frequency_eV": 2.99, "highest_plasma_frequency_eV": 4.61, "resistivity_times_mean_free_path_along_best_axis_1e-16_ohm_m2": 8.47, "resistivity_times_mean_free_path_along_worst_axis_1e-16_ohm_m2": 18.9}, "structure": {"cell": {"a": 2.708, "c": 7.138}, "sites": [["Cr", "1a", 0, 0, 0], ["Rh", "2h", 0.5, 0.5, 0.2484], ["Cu", "1b", 0, 0, 0.5]], "relaxed_in": "r²SCAN", "starting_structure": "a calculated one from the Alexandria database"}, "ground_state": {"method": "r²SCAN", "program": "dft", "energy_above_hull_meV_per_atom": 56, "magnetic_order": "antiferromagnetic"}, "notes_on_the_results": {"notes": ["The plasma frequency is 4.61 eV in the ab plane and 2.99 along c, with a root mean square of 4.14. On their own k-mesh, these sums have 0.82 states per eV and atom at the Fermi level.", "The resistivity times λ is 8.47 × 10⁻¹⁶ Ω m² in the ab plane and 18.9 along c, with a harmonic mean of 10.4."]}, "run_times": {"this_property": ["r²SCAN single point with band energies, 7 runs (16 atoms, 1,152 k-points, spin-polarised): from 47 s (bands at 51 k-points) to 81 s (bands at 160 k-points) on 16 vCPUs (AMD EPYC), summing to 7.7 min.", "BoltzTraP2, band interpolation and Boltzmann transport, 3 runs (16 atoms, 40 bands): from 8 s (51 irreducible k-points) to 11 s (273 irreducible k-points) on 4 vCPUs (AMD EPYC), summing to 27 s.", "Together these used 2.1 vCPU-hours."]}}